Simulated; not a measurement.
{"formula": "SrCaSnN", "space_group": "Cmcm", "property": "surface energy and work function", "of": {"face": "(0 0 1)", "termination": "SrCaSnN, with SrCaSnN at 2.45 Å beneath it as cut"}, "method": {"name": "r²SCAN on a slab", "program": "dft", "known_error": "In our r²SCAN tests, work functions were 0.2 eV too low on average and up to 0.7 (37 faces of 16 crystals), and five elements' mean surface energies within 21% of measurement; compounds' are untested."}, "notes": ["The surface stress is rough: in our test on one face of a metal, it went from 0.8 to 1.9 N/m with the mesh and the thickness.", "The cut breaks 10.3 Sr–Sn (3.48 Å), 5.1 Ca–N (2.48 Å) and 2.6 Sn–Sn (2.99 Å) bonds per nm², for the two new faces together.", "The slab is bare and stoichiometric. A learned potential (PET-OMat) chose its cut and starting positions, from which r²SCAN relaxed it. A reconstruction may have been missed, and no other thickness was tried.", "The values leave out spin–orbit coupling."], "structure": {"cell": {"a": 3.7, "b": 21.02, "c": 4.893}, "sites": [["Sr", "4c", 0, 0.1194, 0.25], ["Ca", "4c", 0, 0.2778, 0.25], ["Sn", "4c", 0, 0.4592, 0.25], ["N", "4c", 0, 0.7022, 0.25]], "relaxed_in": "r²SCAN", "starting_structure": "a calculated one, made by putting other elements into a structure from the Materials Project or the Crystallography Open Database and relaxing it with the learned potential PET-OMat", "slab": {"atoms": 24, "thickness_A": 14.7, "surface_cell": {"a": 3.7, "b": 10.67, "gamma": 100.0}}}, "values": {"surface_energy_J_per_m2": 0.6, "work_function_eV": 3.2, "tensile_surface_stress_averaged_over_directions_N_per_m": 1.5, "outer_atoms_move_out_from_slab_middle_A": {"Sr": 0.24, "N": -0.08, "Ca": -0.06, "Sn": 0.13}}, "ground_state": {"method": "r²SCAN", "program": "dft", "energy_above_hull_meV_per_atom": 38, "magnetic_order": "none"}, "run_times": {"this_property": ["The learned potential PET-OMat, first guess at the structure, which DFT may not use (8 atoms): 9 s on 4 vCPUs (AMD EPYC).", "The learned potential PET-OMat, screening and relaxations of candidate slabs, 3 runs (at most 112 atoms): from 31 s (1 face) to 3.9 min (14 faces) on 16 vCPUs (AMD EPYC), summing to 5.2 min.", "r²SCAN relaxation in a fixed cell, 4 runs (cell with vacuum): from 21 s (8 atoms, 80 k-points, 5 steps) to 88 s (24 atoms, 40 k-points, 5 steps) on 16 vCPUs (Intel Xeon), summing to 3.4 min.", "r²SCAN single point, 7 runs: from 22 s (8 atoms, 1,152 k-points) to 97 s (32 atoms, 48 k-points, cell with vacuum) on 16 vCPUs, summing to 5.5 min.", "r²SCAN single point (8 atoms, 180 k-points, cell with vacuum): 50 s on 4 vCPUs (Intel Xeon).", "Together these used 3.8 vCPU-hours.", "These runs were for 4 cuts of its faces together."]}}